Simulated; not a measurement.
{"formula": "Nb5W3", "space_group": "P4/mmm", "property": "plasma frequency and Fermi velocity", "method": {"name": "r²SCAN", "program": "The DFT code and BoltzTraP2 26.3.1", "known_error": "In our tests on 28 metals, its plasma frequencies missed the measured ones by 13% in the median and were mostly too high, most of all in the magnets Fe and FeSn, at 1.7 and 2.6 times the measured."}, "notes": ["BoltzTraP2 interpolated the bands from 162 irreducible k-points. The sums over the Fermi surface are at 300 K, without spin–orbit coupling. The plasma frequency is Drude's, unscreened. All electrons are taken to have one mean free path λ, which isn't calculated. Correlations that make electrons heavier are left out."], "values": {"plasma_frequency_eV": 7.0, "rms_fermi_velocity_1e5_m_per_s": 6.05, "resistivity_times_mean_free_path_1e-16_ohm_m2": 6.82, "lowest_plasma_frequency_eV": 5.73, "highest_plasma_frequency_eV": 7.56, "resistivity_times_mean_free_path_along_best_axis_1e-16_ohm_m2": 5.76, "resistivity_times_mean_free_path_along_worst_axis_1e-16_ohm_m2": 10.8}, "structure": {"cell": {"a": 3.238, "c": 13.052}, "sites": [["Nb", "1a", 0, 0, 0], ["Nb", "2g", 0, 0, 0.2449], ["Nb", "2h", 0.5, 0.5, 0.3781], ["W", "1b", 0, 0, 0.5], ["W", "2h", 0.5, 0.5, 0.1249]], "relaxed_in": "r²SCAN", "starting_structure": "a calculated one from the Alexandria database"}, "ground_state": {"method": "r²SCAN", "program": "dft", "energy_above_hull_meV_per_atom": 15, "magnetic_order": "none"}, "notes_on_the_results": {"notes": ["The plasma frequency is 7.56 eV in the ab plane and 5.73 along c, with a root mean square of 7.00. On their own k-mesh, these sums have 0.88 states per eV and atom at the Fermi level.", "The resistivity times λ is 5.76 × 10⁻¹⁶ Ω m² in the ab plane and 10.8 along c, with a harmonic mean of 6.82."]}, "run_times": {"this_property": ["r²SCAN single point with band energies, 2 runs (8 atoms, 324 k-points): 15 s (bands at 72 k-points) and 20 s (bands at 162 k-points) on 4 vCPUs (AMD EPYC).", "r²SCAN single point with band energies (8 atoms, 324 k-points, bands at 320 k-points): 11 s on 16 vCPUs (Intel Xeon).", "BoltzTraP2, band interpolation and Boltzmann transport, 2 runs (8 atoms, 12 bands): 9 s (72 irreducible k-points) and 11 s (162 irreducible k-points) on 4 vCPUs (AMD EPYC).", "Together these used 6.6 vCPU-minutes."]}}